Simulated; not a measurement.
{"material": "amorphous Ge₃₀Se₇₀", "family": "infrared chalcogenide glasses", "design": {"base": "Se", "second": "Ge", "second_percent": 30, "third": null, "third_percent": 0, "fourth": null, "fourth_percent": 0}, "nominal_atomic_percent": {"Ge": 30.0, "Se": 70.0}, "method": "A learned potential (a NEP) cooled 6 melts of about 100 atoms (starting temperature 1200 K) at 0.7 K/ps, under 0.3 GPa, and another, PET-MAD, annealed them. r²SCAN+rVV10 then relaxed each glass's atoms and volume at 0 K. The melts were cooled under a load, which was chosen to bring six trial glasses near their measured densities. So fast a quench leaves more disorder than a real glass has, and the composition may really crystallise or unmix. VASP then calculated the cells in r²SCAN+rVV10 at one k-point, without spin. A cell counts as relaxed if no force is over 0.15 eV/Å. A learned potential proposes how the ions follow a strain or a field, and directions in which it slides are pinned. That can leave one cell's modulus a fifth too high. The moduli are Voigt's averages, an upper bound. Neighbours are counted within 0.4 Å of the sum of their covalent radii but not across four-membered rings, and their means are over the atoms. The mean bond length averages each kind of bond's median. The formation energy is from the elements' crystals and molecules, whose runs had their own cutoff and k-meshes, with no correction. The electrons' responses are plain r²SCAN's. The spectrum is of independent electrons on a finer mesh, with the empty bands raised by HSE06's shift. Tauc's line is fitted where α is 100,000 to 400,000 per cm. The index is at 1550 nm, from that spectrum alone. The index leaves out the defects' absorption, below the Tauc gap or under 0.25 eV in r²SCAN. A nearly gapless cell's index can be a fifth from the others'.", "check_against_measurements": {"summary": "Against measurements on chalcogenide films and glasses, this method's mean error, and its root-mean-square error in a change, were: density 3% low and 4% (32 cases, and 1 with no value); Young's modulus 14% low and 20% (32 cases); index 7% high and 11% (18 cases); dielectric constant κ 4% high and 24% (8 cases, and 2 with no value); Tauc gap 22% low and 29% (27 cases). Over amorphous materials of all sorts, they were 1% high and 2% for 50 bond lengths, and 1% high and 13% for 53 coordination numbers. Between like materials the Tauc gap did no better than predicting no change. There were too few cases to judge dielectric constant κ. No formation energy or thermal conductivity was compared.", "properties": {"density": {"bar": "met", "least_change_taken_as_resolved": "10%"}, "Young's modulus": {"bar": "missed, with an error in a change of 20%, against a bar of 13% and 44% for predicting no change", "least_change_taken_as_resolved": "22%"}, "refractive index": {"bar": "missed, with an error in a change of 11%, against a bar of 3.5% and 22% for predicting no change", "least_change_taken_as_resolved": "13%"}, "mean bond length": {"bar": "missed, with an error in a change of 2.7% among films, against a bar of 2% and 22% for predicting no change", "least_change_taken_as_resolved": "4%"}, "mean coordination number": {"bar": "missed, with an error in a change of 13% (15% among films), against a bar of 10% and 69% for predicting no change", "least_change_taken_as_resolved": "17%"}}, "failed": {"Tauc gap, between like materials": "an error in a change of 29%, against a bar of 9% and 24% for predicting no change"}}, "remarks": ["Tauc's line is fitted to the cells' mean r²SCAN spectrum of independent electrons, raised by that much, where α is 100,000 to 400,000 cm⁻¹."], "density_g_per_cm3": {"mean": 4.052, "standard_error": 0.024, "cells": 6}, "youngs_modulus_gpa": {"mean": 14.061, "standard_error": 0.721, "cells": 6}, "refractive_index": {"mean": 2.399, "standard_error": 0.024, "cells": 4}, "static_dielectric_constant": {"mean": 7.644, "standard_error": 0.286, "cells": 4}, "tauc_gap_ev": {"mean": 1.705, "standard_error": 0.116, "cells": 4}, "mean_coordination": {"mean": 2.607, "standard_error": 0.004, "cells": 6}, "mean_bond_length_angstrom": {"mean": 2.377, "standard_error": 0.0, "cells": 6}, "formation_energy_ev_per_atom": {"mean": -0.183, "standard_error": 0.002, "cells": 6}, "reuss_lower_bound_on_youngs_modulus_gpa": 11.686, "neighbours": {"Ge": {"Se": {"number": 3.989, "median_distance_angstrom": 2.379}}, "Se": {"Ge": {"number": 1.71, "median_distance_angstrom": 2.379}, "Se": {"number": 0.305, "median_distance_angstrom": 2.353}}}, "spectrum": {"note": "Near and below the gap it includes the defect states that so fast a quench leaves.", "photon_energy_ev": [0.7, 1.2, 1.7, 2.2, 2.7, 3.2, 3.7, 4.2, 4.7], "epsilon_2": [0.0, 0.0, 0.059, 0.721, 2.345, 4.447, 5.167, 4.752, 4.94]}, "notes_on_the_results": {"remarks": ["HSE06's highest filled and lowest empty levels at Γ, which may be a defect's, lie 1.86, 2.10, 1.55, 1.52 eV apart in the cells. It puts the six levels on each side of the gap 0.61 eV further apart, on average, than r²SCAN does.", "The cells' own indices are 2.408, 2.328, 2.441, 2.420, and those cells' mean density is 4.055 g/cm³."]}, "run_times": ["melt and quench on a learned NEP in LAMMPS, and an anneal on PET-MAD-S 1.6, 6 runs (100 atoms): 702 to 845 s each on 4 vCPUs (AMD EPYC, Intel Xeon).", "r²SCAN+rVV10 relaxation in VASP, 6 runs (100 atoms): 324 to 1,566 s each on 16 vCPUs (AMD EPYC, Intel Xeon).", "r²SCAN response to a field in VASP, 4 runs (100 atoms): 1,149 to 2,587 s each on 16 vCPUs (AMD EPYC, Intel Xeon).", "r²SCAN+rVV10 force constants in VASP, 4 runs (100 atoms): 496 to 670 s each on 16 vCPUs (AMD EPYC).", "r²SCAN+rVV10 elastic constants in VASP, 6 runs (100 atoms): 757 to 1,183 s each on 16 vCPUs (AMD EPYC, Intel Xeon).", "HSE06 levels in VASP, 4 runs (100 atoms): 161 to 279 s each on 16 vCPUs (AMD EPYC, Intel Xeon).", "r²SCAN optical spectrum in VASP, 4 runs (100 atoms): 405 to 673 s each on 16 vCPUs (AMD EPYC, Intel Xeon)."]}